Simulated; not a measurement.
{"formula": "Sr4Mg3Pd2", "space_group": "C2/m", "property": "orbital make-up of the electronic states", "method": {"name": "r²SCAN, with Löwdin's projections of the states", "program": "our DFT code", "known_error": "In our tests on 61 crystals, our DFT code and VASP agreed within 0.05 eV on a centre and 1 point on a share nine times in ten, but another choice of orbitals often changes a share by 10 to 60% of itself, and typically moves a centre by 0.1 eV, or by 0.3 for an early metal's d and 0.7 for a metal's p."}, "notes": ["Our DFT code projects the states on free atoms' orbitals, made orthogonal by Löwdin's method, and our own script averages over energy, so counts and shares are approximate.", "A shell's centre is the mean energy of the middle 80% of its filled states, over all its element's atoms, and its marks are the means around their 10% and 90% points. Its count includes its share of the bonds, so a formally empty shell has one too.", "Energies are from the Fermi level, and states are counted down to −12 eV. A shell may have gaps between its marks, so its centre is a mean and needn't be a level. Weight in a distant band can pull a mark far out, and the centre too.", "Densities of states are of both spins, and are converged to about 5%, except beside narrow peaks and in dips. Those at the Fermi level are averaged over about 0.1 eV, so beside a steep edge they take in its tail.", "The rest of the states lies in shells that aren't named, such as most elements' outer s, or in no orbital, as between the atoms. Most metals' empty p shells aren't projected on, so their neighbours' counts and shares take in part of that weight.", "The empty d shell of Sr is projected on for the shares, and not for the counts.", "The d shell of Sr is wide enough to take in part of the neighbours' states, so its weight at the Fermi level can be too high."], "structure": {"cell": {"a": 17.343, "b": 4.329, "c": 8.065, "beta": 110.45}, "sites": [["Sr", "4i", 0.2278, 0, 0.1826], ["Sr", "4i", 0.4214, 0, 0.6376], ["Mg", "2a", 0, 0, 0], ["Mg", "4i", 0.0936, 0, 0.7411], ["Pd", "4i", 0.4067, 0, 0.0503]], "relaxed_in": "r²SCAN", "starting_structure": "a calculated one from the Alexandria database"}, "values": {"filled_shells": {"Pd 4d": {"electrons_per_atom": 9.7, "centre_eV": -2.95, "lower_mark_eV": -3.4, "upper_mark_eV": -2.4}}, "states_at_the_fermi_level_per_eV_per_atom": 0.65, "mean_states_per_eV_per_atom_in_ranges_from_the_fermi_level": {"−1.5 to 0 eV": 0.49, "−0.3 to 0 eV": 0.59, "0 to 0.3 eV": 0.7, "0 to 1.5 eV": 0.76}, "shares_at_the_fermi_level_percent": {"Sr 4d": 58, "Pd 4d": 4, "the rest": 38}, "states_at_the_fermi_level_per_eV_per_atom_of_its_element": {"Sr 4d": 0.84, "Pd 4d": 0.11}}, "ground_state": {"method": "r²SCAN", "program": "our DFT code", "energy_above_hull_meV_per_atom": 45, "magnetic_order": "none"}, "notes_on_the_results": {"notes": ["Within 1.5 eV of the Fermi level the density of states, per eV and atom and averaged over about 0.1 eV, is highest (0.93) at +1.00 eV. Within 1.5 eV of the Fermi level it is lowest (0.30) at −1.45 eV."]}, "run_times": {"this_property": ["Our DFT code, r²SCAN single point with density of states, 2 runs (9 atoms, 405 k-points, 2,304-point k-mesh for the density of states): 60 to 73 s each on 16 vCPUs (AMD EPYC).", "Of these, the runs added for the analysis of the shells (methods run: r²SCAN) used 16 vCPU-minutes.", "Of these, the runs added for the analysis of the Fermi level (methods run: r²SCAN) used 19 vCPU-minutes.", "A calculation may also rest on runs that weren't added for it."]}}